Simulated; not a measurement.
{"formula": "BaMg2PdZn", "space_group": "P4/mmm", "property": "magnetic ground state among collinear orders", "method": {"name": "r²SCAN", "program": "dft", "known_error": "On metals with no moment on V to Ni or in an f shell in our tests, it told rightly whether a magnet has a net moment or is an antiferromagnet in 4 of 7, gave moments to 7 of 18 that have no magnetic order, and made weak magnets' moments several times too large. Its competing phases and elements may have used any of our builds. Put on one zero, their energies agreed within 0.13 meV per atom in nine of ten, but about one magnetic run in fifty ended in another state."}, "notes": ["The moments are spins alone, and a site's is that within a sphere whose radius is about 0.4 of its atom's shortest bond.", "The polarisation is averaged over about 0.1 eV."], "caution": "Some of these results are doubtful; see the notes after them.", "values": {"magnetic_order": "ferromagnetic", "kind_of_order_is_decided_in_this_method": true, "net_moment_μB_per_formula_unit": 0.37, "magnetisation_T": 0.033, "site_moments_μB": {"Ba": 0.09, "Pd": 0.04}, "spin_polarisation_at_fermi_level_percent": 26, "list_of_orders": [{"order": "parallel spins", "energy_meV_per_magnetic_atom": 0}, {"order": "no moments", "energy_meV_per_magnetic_atom": 16.2}]}, "structure": {"cell": {"a": 5.078, "c": 5.028}, "sites": [["Ba", "1a", 0, 0, 0], ["Mg", "2e", 0, 0.5, 0.5], ["Pd", "1d", 0.5, 0.5, 0.5], ["Zn", "1c", 0.5, 0.5, 0]], "relaxed_in": "r²SCAN", "starting_structure": "a calculated one from the Alexandria database"}, "ground_state": {"method": "r²SCAN", "program": "dft", "energy_above_hull_meV_per_atom": 85}, "notes_on_the_results": {"notes": ["By their coarse meshes of k-points, the list's energies can be several meV off.", "DFT often gives a metal weak moments that the real one lacks, so this one's may not be real.", "This is the lowest state found from six collinear starts. The list's distances and energies, per Pd, are from rougher runs with fewer k-points, on the structure relaxed from parallel spins. With the two compared states relaxed and with the full k-points, the best other state lies 15.6 meV per Pd higher. Most of the moment lies outside the spheres of the atoms that count as magnetic, so these energies aren't couplings between those atoms' spins."]}}